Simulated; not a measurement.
{"formula": "Cu2ZnO4", "space_group": "R3m", "property": "magnetic ground state among collinear orders", "method": {"name": "r²SCAN", "program": "dft", "known_error": "On oxides and halides that come out as metals without a U in our tests, it told rightly whether a magnet has a net moment or is an antiferromagnet in 25 of 44, and gave moments to 32 of 38 that have no magnetic order. Its competing phases and elements may have used any of our builds. Put on one zero, their energies agreed within 0.13 meV per atom in nine of ten, but about one magnetic run in fifty ended in another state."}, "notes": ["The moments are spins alone, and a site's is that within a sphere whose radius is about 0.4 of its atom's shortest bond.", "A label such as Cu1 counts that element's sites, in the structure's order.", "Without a U, r²SCAN can turn an insulating oxide or halide with moments into a metal.", "r²SCAN can give a metal moments that are too large, or that the real one lacks, and can choose the wrong order."], "caution": "Some of these results are doubtful; see the notes after them.", "values": {"magnetic_order": "antiferromagnetic", "kind_of_order_is_decided_in_this_method": true, "net_moment_μB_per_formula_unit": 0.0, "site_moments_μB": {"Cu1": [0.69, -0.69], "Cu2": [0.93, -0.93], "Zn1": [0.07, -0.07], "O1": [0.32, -0.32], "O2": [0.4, -0.4], "O3": [0.26, -0.26], "O4": [0.44, -0.44]}, "list_of_orders": [{"order": "the ground state's order (spins opposed in none of the Cu2–Cu2 pairs at 2.91 Å, none at 2.93 Å, none of the Cu1–Cu2 pairs at 3.41 Å and all at 3.49 Å)", "energy_meV_per_magnetic_atom": -14.2}, {"order": "spins opposed in none of the Cu2–Cu2 pairs at 2.91 Å, none at 2.93 Å, all of the Cu1–Cu2 pairs at 3.41 Å and none at 3.49 Å", "energy_meV_per_magnetic_atom": -4.2}, {"order": "spins opposed in none of the Cu2–Cu2 pairs at 2.91 Å, none at 2.93 Å, all of the Cu1–Cu2 pairs at 3.41 Å and all at 3.49 Å", "energy_meV_per_magnetic_atom": 0}]}, "structure": {"cell": {"a": 5.829, "c": 14.469}, "sites": [["Cu", "3a", 0, 0, 0], ["Cu", "9b", 0.1672, 0.8328, 0.2093], ["Zn", "3a", 0, 0, 0.3772], ["Zn", "3a", 0, 0, 0.7535], ["O", "3a", 0, 0, 0.136], ["O", "3a", 0, 0, 0.6165], ["O", "9b", 0.1544, 0.8456, 0.4664], ["O", "9b", 0.1773, 0.8227, 0.9539]], "relaxed_in": "r²SCAN", "starting_structure": "a calculated one from the Materials Project"}, "ground_state": {"method": "r²SCAN", "program": "dft", "energy_above_hull_meV_per_atom": 85}, "notes_on_the_results": {"notes": ["By their coarse meshes of k-points, the list's energies can be several meV off.", "The crystal lies 85 meV per atom above another structure of this formula, one from the Materials Project in space group Fd-3m.", "Spins are parallel out to 3.42 Å, and opposed in all of the Cu1–Cu2 pairs at 3.47 Å. The spins form (001) layers 1.8 to 3.0 Å apart, two up and two down.", "This is the lowest state found from ten collinear starts. The list's distances and energies, per Cu, are from rougher runs with fewer k-points, on the structure relaxed from parallel spins. With the two compared states relaxed and with the full k-points, this state lies 18.9 meV per Cu below the state that parallel spins led to. Some spins of a parallel start turned over by themselves, so there is no relaxed parallel state to compare with. The list leaves out further states, from +4.6 up."]}}